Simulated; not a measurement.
{"formula": "As2Se2S", "space_group": "R-3m", "property": "Bader charges", "method": {"name": "r²SCAN+rVV10, with Bader's analysis of the density", "program": "our DFT code", "known_error": "In our tests on over 100 crystals, our DFT code's and VASP's mean charges of an element differed by 0.01 e in the median, and by about 0.3 e at most, in perchlorates, where our DFT code's match a calculation with all the electrons."}, "notes": ["A Bader charge is not an oxidation state: in a salt it's usually smaller, and in an alloy it also counts how the atoms share the space.", "Our own script averages the atoms' charges, and gives any maximum of the density on a bond between two like atoms of a non-metal or metalloid to those atoms."], "caution": "The crystal's structure or ground state is in some doubt; see the notes after the results.", "values": {"mean_charges_e": {"As": 0.71, "Se": -0.37, "S": -0.68}, "mean_basin_volumes_Å3": {"As": 16.6, "Se": 28.3, "S": 20.8}}, "structure": {"cell": {"a": 3.718, "c": 27.74}, "sites": [["As", "6c", 0, 0, 0.3924], ["Se", "6c", 0, 0, 0.2212], ["S", "3a", 0, 0, 0]], "relaxed_in": "r²SCAN+rVV10", "starting_structure": "a calculated one from the Alexandria database"}, "ground_state": {"method": "r²SCAN+rVV10", "program": "our DFT code", "energy_above_hull_meV_per_atom": 46, "magnetic_order": "none"}, "notes_on_the_results": {"notes": ["The remaining notes are on the crystal's structure and ground state.", "Another structure of this formula, one from our own calculations in space group P1, lies 44 meV per atom below the crystal.", "At its size, the gap in r²SCAN+rVV10 is typically 20 to 40% too narrow, by our tests, and can be under half the real one."]}, "run_times": {"this_property": ["Our DFT code, r²SCAN+rVV10 single point with Bader charges (5 atoms, 432 k-points): 10 s on 4 vCPUs (AMD EPYC)."]}}